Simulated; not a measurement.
{"material": "amorphous Si₀.₈P₀.₂O₂.₁ on GaAs", "family": "amorphous insulators on silicon, germanium and other cubic channels", "design": {"channel": "GaAs", "host": "Si", "guest": "P", "share": 0.2, "nitrogen": 0}, "what": "one cell of amorphous Si₀.₈P₀.₂O₂.₁", "formula": "O84P8Si32", "method": "Quenched from the melt with the learned potential PET-MAD, which also gave the vibrations, and relaxed with its cell in r²SCAN (our DFT code). The gap with vibrations is from one snapshot, so its difference from the gap at rest is noisy. A gap is at Γ. It passes over one filled level for every 20 anions, and up to as many empty ones that are spread over fewer than ten atoms. The optical permittivity is from r²SCAN in VASP.", "check_against_measurements": {"summary": "This method failed its check, against internal photoemission from one group on 12 channels and photoemission from seven groups on silicon. Between channels, a change in the insulator's conduction edge over the channel's valence edge was 0.68 eV off (root mean square), where 0.5 was allowed and predicting no change gives 0.70. A change of insulator was 0.69 eV off for electrons, against 0.64, and 0.87 for holes, against 0.92. Without silica, both were about twice as far off as predicting no change. Against internal photoemission, the conduction edges of insulators other than silica lay 0.5 eV too low on silicon, on average, and 0.5 eV too high on germanium. Barriers for holes were 0.7 eV too high on average, and Al₂O₃'s and HfO₂'s on silicon 0.9 to 2.3 eV too high. Nine of the alloy channels weren't compared, SiGe among them. The channel's gap, which the barrier for electrons subtracts, is unchecked, as are the density, the permittivity and the bonds.", "properties": {}}, "caveats": ["By our own rule, a cell is partly crystallised if its cations' strongest Bragg peak is over half a perfect crystal's. Glassy ones have 0.15 to 0.4 of it, and some lie between.", "The hybrid's gaps of these glasses can miss those of real films by about 2 eV either way. Silica's is 9.9 eV against a measured 8.9 (Afanas'ev and Stesmans, 2000)."], "quench_ps": 13.8, "partly_crystallised": false, "density_g_cm3": 2.327, "optical_permittivity_zz": 2.197, "gap_ev": {"r2scan": 4.986, "hse06": 6.115, "dielectric_dependent_pbe0": 8.998, "dielectric_dependent_pbe0_with_vibrations": 8.837}, "cations": {"P": {"anions_around": 4.0, "median_bond_angstrom": 1.537}, "Si": {"anions_around": 4.031, "median_bond_angstrom": 1.621}}, "largest_force_left_ev_angstrom": 0.054, "structure_from_learned_potential": {"lattice_angstrom": [[12.102, 0.0, 0.0], [0.0, 12.102, 0.0], [0.0, 0.0, 12.102]], "sites_fractional": [["O", 0.7212, 0.6774, 0.0951], ["O", 0.2109, 0.5684, 0.5102], ["O", 0.7327, 0.9933, 0.1318], ["O", 0.7564, 0.5738, 0.9099], ["Si", 0.7697, 0.6912, 0.9724], ["O", 0.8903, 0.3486, 0.2204], ["O", 0.9948, 0.2319, 0.8366], ["Si", 0.6226, 0.1759, 0.5908], ["Si", 0.1578, 0.8297, 0.3226], ["O", 0.262, 0.9101, 0.7208], ["O", 0.9366, 0.2393, 0.4089], ["O", 0.6414, 0.6715, 0.6535], ["Si", 0.6001, 0.2801, 0.3626], ["P", 0.4363, 0.4184, 0.6362], ["O", 0.5903, 0.6129, 0.2557], ["Si", 0.6474, 0.9028, 0.8551], ["O", 0.0524, 0.6509, 0.1435], ["O", 0.4072, 0.4753, 0.2169], ["O", 0.8909, 0.9845, 0.5791], ["Si", 0.0559, 0.1936, 0.7224], ["O", 0.5787, 0.4061, 0.3216], ["O", 0.7128, 0.7974, 0.9104], ["O", 0.5154, 0.8985, 0.8747], ["Si", 0.7639, 0.1169, 0.8704], ["O", 0.3976, 0.4592, 0.0103], ["O", 0.3521, 0.8649, 0.4816], ["P", 0.8383, 0.0543, 0.0967], ["O", 0.2649, 0.7186, 0.6482], ["O", 0.5537, 0.998, 0.2676], ["O", 0.3828, 0.058, 0.3958], ["O", 0.5375, 0.4277, 0.7115], ["Si", 0.7728, 0.6671, 0.6255], ["Si", 0.5148, 0.7146, 0.6391], ["O", 0.3648, 0.0878, 0.1842], ["O", 0.0457, 0.2162, 0.1467], ["O", 0.8078, 0.6358, 0.2941], ["P", 0.304, 0.9703, 0.4505], ["Si", 0.2817, 0.0548, 0.0852], ["O", 0.2965, 0.3024, 0.8777], ["O", 0.1612, 0.2755, 0.7064], ["Si", 0.5314, 0.4704, 0.9798], ["O", 0.4574, 0.7105, 0.7613], ["Si", 0.3122, 0.6059, 0.5893], ["O", 0.8422, 0.597, 0.7162], ["O", 0.7384, 0.4127, 0.7618], ["O", 0.2529, 0.5623, 0.1154], ["Si", 0.8593, 0.105, 0.6314], ["O", 0.1048, 0.6311, 0.9486], ["Si", 0.4538, 0.087, 0.284], ["O", 0.6003, 0.2314, 0.7089], ["Si", 0.4499, 0.8825, 0.9892], ["O", 0.2117, 0.9484, 0.3599], ["Si", 0.2868, 0.2551, 0.7518], ["Si", 0.7025, 0.6843, 0.2275], ["O", 0.7816, 0.6152, 0.505], ["O", 0.7185, 0.2391, 0.8733], ["O", 0.7089, 0.9149, 0.5138], ["O", 0.3516, 0.9707, 0.0073], ["O", 0.1664, 0.7615, 0.8157], ["Si", 0.0266, 0.709, 0.0255], ["Si", 0.8501, 0.315, 0.3534], ["O", 0.4462, 0.4278, 0.5158], ["O", 0.3453, 0.5079, 0.677], ["O", 0.9391, 0.9858, 0.1262], ["O", 0.1096, 0.3552, 0.9654], ["Si", 0.6358, 0.3313, 0.7935], ["O", 0.2665, 0.3532, 0.1083], ["O", 0.0655, 0.8366, 0.0326], ["O", 0.9864, 0.5848, 0.4349], ["O", 0.1286, 0.7464, 0.4203], ["O", 0.5208, 0.8411, 0.5998], ["O", 0.6751, 0.8153, 0.2487], ["O", 0.3996, 0.7594, 0.9766], ["Si", 0.8551, 0.5702, 0.4046], ["Si", 0.1723, 0.6332, 0.2005], ["Si", 0.6247, 0.9211, 0.1861], ["O", 0.1086, 0.0689, 0.722], ["O", 0.5884, 0.4647, 0.1011], ["O", 0.7535, 0.1571, 0.5715], ["O", 0.5119, 0.2056, 0.2921], ["O", 0.3769, 0.3073, 0.6715], ["O", 0.5219, 0.59, 0.9218], ["O", 0.2277, 0.7524, 0.2317], ["P", 0.331, 0.4622, 0.1165], ["Si", 0.0599, 0.9244, 0.1331], ["O", 0.312, 0.1224, 0.7428], ["Si", 0.6139, 0.9329, 0.6082], ["Si", 0.2316, 0.0353, 0.6811], ["O", 0.6736, 0.9118, 0.726], ["O", 0.5773, 0.2492, 0.4903], ["O", 0.1319, 0.5587, 0.7543], ["O", 0.2385, 0.1617, 0.0188], ["O", 0.9619, 0.1898, 0.6294], ["O", 0.8403, 0.1655, 0.1584], ["O", 0.9312, 0.4464, 0.8585], ["O", 0.2966, 0.6101, 0.8751], ["O", 0.5681, 0.3698, 0.9062], ["O", 0.8296, 0.0821, 0.7608], ["O", 0.0867, 0.835, 0.632], ["O", 0.8276, 0.4412, 0.3949], ["Si", 0.2235, 0.29, 0.9901], ["P", 0.1735, 0.6315, 0.8401], ["P", 0.8352, 0.8798, 0.5267], ["O", 0.8837, 0.8426, 0.4233], ["Si", 0.8187, 0.5053, 0.8108], ["O", 0.8307, 0.7901, 0.6221], ["O", 0.5425, 0.8871, 0.0869], ["O", 0.7275, 0.2577, 0.335], ["O", 0.1568, 0.5589, 0.308], ["O", 0.0513, 0.8682, 0.2523], ["O", 0.5629, 0.0548, 0.5929], ["O", 0.9058, 0.311, 0.0225], ["Si", 0.1164, 0.6126, 0.4259], ["P", 0.1862, 0.8075, 0.6929], ["O", 0.1691, 0.9975, 0.1268], ["O", 0.2473, 0.0397, 0.5453], ["P", 0.9349, 0.2632, 0.1394], ["Si", 0.4203, 0.6678, 0.8802], ["Si", 0.5472, 0.4901, 0.227], ["Si", 0.9857, 0.339, 0.9158], ["O", 0.9019, 0.711, 0.9843], ["O", 0.8513, 0.0841, 0.9749], ["O", 0.6758, 0.0226, 0.9051], ["O", 0.4344, 0.6511, 0.5525]]}, "structure_after_r2scan": {"lattice_angstrom": [[11.888, 0.248, -0.089], [0.248, 12.093, 0.038], [-0.089, 0.038, 12.367]], "sites_fractional": [["O", 0.7257, 0.6688, 0.0897], ["O", 0.2163, 0.5692, 0.508], ["O", 0.7254, 0.9944, 0.1239], ["O", 0.7628, 0.5863, 0.8986], ["Si", 0.7712, 0.6961, 0.9707], ["O", 0.8795, 0.3455, 0.2182], ["O", 0.9938, 0.226, 0.8429], ["Si", 0.62, 0.1767, 0.5916], ["Si", 0.1547, 0.8316, 0.3267], ["O", 0.2694, 0.9068, 0.72], ["O", 0.9509, 0.2351, 0.4028], ["O", 0.6478, 0.6716, 0.6505], ["Si", 0.6017, 0.2747, 0.3645], ["P", 0.4298, 0.4181, 0.6437], ["O", 0.595, 0.6068, 0.2462], ["Si", 0.6412, 0.9099, 0.8549], ["O", 0.0534, 0.6574, 0.1431], ["O", 0.4111, 0.4735, 0.2109], ["O", 0.8946, 0.9795, 0.5826], ["Si", 0.0538, 0.1917, 0.7289], ["O", 0.5794, 0.4009, 0.3191], ["O", 0.7068, 0.8057, 0.9173], ["O", 0.5073, 0.91, 0.875], ["Si", 0.7649, 0.1164, 0.8648], ["O", 0.3975, 0.4618, 0.0083], ["O", 0.3516, 0.8573, 0.4781], ["P", 0.8299, 0.0566, 0.0918], ["O", 0.2622, 0.7167, 0.6493], ["O", 0.555, 0.9915, 0.2668], ["O", 0.383, 0.05, 0.3955], ["O", 0.5334, 0.4282, 0.717], ["Si", 0.7795, 0.6637, 0.6181], ["Si", 0.5178, 0.7165, 0.6418], ["O", 0.3638, 0.0873, 0.1882], ["O", 0.0341, 0.2069, 0.1429], ["O", 0.813, 0.6293, 0.2902], ["P", 0.3031, 0.9667, 0.4513], ["Si", 0.2778, 0.0558, 0.0924], ["O", 0.2979, 0.2958, 0.8819], ["O", 0.1567, 0.2748, 0.7149], ["Si", 0.534, 0.4662, 0.9801], ["O", 0.4652, 0.7119, 0.7632], ["Si", 0.3148, 0.6068, 0.589], ["O", 0.8506, 0.5896, 0.7064], ["O", 0.7345, 0.42, 0.7624], ["O", 0.2533, 0.5674, 0.1155], ["Si", 0.8611, 0.0997, 0.6346], ["O", 0.1113, 0.6432, 0.9506], ["Si", 0.4534, 0.083, 0.2875], ["O", 0.6023, 0.2353, 0.7061], ["Si", 0.4469, 0.8853, 0.9877], ["O", 0.204, 0.9501, 0.3669], ["Si", 0.2861, 0.252, 0.7575], ["Si", 0.707, 0.6775, 0.2191], ["O", 0.7839, 0.6154, 0.4985], ["O", 0.7271, 0.2425, 0.8641], ["O", 0.7076, 0.9159, 0.5206], ["O", 0.3435, 0.9706, 0.0125], ["O", 0.1604, 0.7676, 0.8099], ["Si", 0.0297, 0.7182, 0.0274], ["Si", 0.8559, 0.3085, 0.3535], ["O", 0.4382, 0.4265, 0.5258], ["O", 0.3413, 0.5118, 0.682], ["O", 0.9333, 0.99, 0.1294], ["O", 0.1056, 0.3543, 0.9683], ["Si", 0.6351, 0.3354, 0.7902], ["O", 0.2688, 0.3569, 0.1049], ["O", 0.0681, 0.8442, 0.0381], ["O", 0.9904, 0.5773, 0.4325], ["O", 0.1239, 0.7456, 0.4189], ["O", 0.5179, 0.8439, 0.6036], ["O", 0.6802, 0.8097, 0.2384], ["O", 0.4033, 0.7618, 0.9721], ["Si", 0.8573, 0.5636, 0.4015], ["Si", 0.1745, 0.6382, 0.203], ["Si", 0.6246, 0.9184, 0.181], ["O", 0.1133, 0.0675, 0.725], ["O", 0.593, 0.4544, 0.0994], ["O", 0.7525, 0.1513, 0.5728], ["O", 0.5124, 0.1994, 0.2979], ["O", 0.373, 0.3091, 0.6802], ["O", 0.5267, 0.5872, 0.9244], ["O", 0.2292, 0.7548, 0.2378], ["P", 0.3324, 0.4645, 0.1128], ["Si", 0.0583, 0.9292, 0.1383], ["O", 0.3177, 0.12, 0.7417], ["Si", 0.6113, 0.9339, 0.6126], ["Si", 0.2378, 0.0337, 0.6809], ["O", 0.6713, 0.9088, 0.7292], ["O", 0.5751, 0.2493, 0.4897], ["O", 0.127, 0.5629, 0.7626], ["O", 0.2349, 0.1635, 0.0253], ["O", 0.9582, 0.189, 0.6365], ["O", 0.8222, 0.1707, 0.1464], ["O", 0.9313, 0.4437, 0.8559], ["O", 0.3004, 0.6165, 0.8709], ["O", 0.5688, 0.3664, 0.9052], ["O", 0.8331, 0.0734, 0.761], ["O", 0.0894, 0.8487, 0.6265], ["O", 0.8289, 0.4361, 0.3941], ["Si", 0.2243, 0.2905, 0.9918], ["P", 0.1729, 0.6385, 0.8407], ["P", 0.8374, 0.8789, 0.5284], ["O", 0.8829, 0.8454, 0.4246], ["Si", 0.8198, 0.5085, 0.805], ["O", 0.8381, 0.7849, 0.618], ["O", 0.5412, 0.8876, 0.0837], ["O", 0.7319, 0.2498, 0.3417], ["O", 0.1625, 0.5614, 0.3068], ["O", 0.0472, 0.8716, 0.254], ["O", 0.5585, 0.0581, 0.5979], ["O", 0.8976, 0.3161, 0.0213], ["Si", 0.119, 0.6113, 0.4227], ["P", 0.1867, 0.8119, 0.6911], ["O", 0.1663, 0.0019, 0.1364], ["O", 0.2534, 0.0376, 0.548], ["P", 0.9229, 0.2623, 0.1358], ["Si", 0.4253, 0.67, 0.8786], ["Si", 0.553, 0.4841, 0.2221], ["Si", 0.9811, 0.3354, 0.918], ["O", 0.9031, 0.7221, 0.9848], ["O", 0.848, 0.0797, 0.9721], ["O", 0.6684, 0.032, 0.8959], ["O", 0.4386, 0.6502, 0.5586]]}, "run_times": ["r²SCAN and HSE06 on the channel's crystal in our DFT code (8 atoms): 46 s on 16 vCPUs (Intel Xeon).", "melt, quench and vibrations of the glass with PET-MAD, 6 runs (124 atoms): 1,257 to 6,115 s each on 4 vCPUs (AMD EPYC, Intel Xeon).", "r²SCAN relaxation of the glass in our DFT code, 6 runs (124 atoms): 129 to 330 s each on 16 vCPUs (AMD EPYC, Intel Xeon).", "levels of the glass in our DFT code, once with HSE06 and twice with dielectric-dependent PBE0, 6 runs (124 atoms): 301 to 378 s each on 16 vCPUs (AMD EPYC).", "melt and quench of the insulator on the channel with PET-MAD, 10 runs (255 atoms): 1,343 to 5,840 s each on 16 vCPUs (AMD EPYC).", "r²SCAN relaxation of the stack in our DFT code, 10 runs (255 atoms): 295 to 1,275 s each on 16 vCPUs (AMD EPYC, Intel Xeon)."]}